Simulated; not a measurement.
{"formula": "NaGd2RuO6", "space_group": "P2_1/c", "property": "refractive index and optical absorption", "method": {"name": "r²SCAN by independent particles, moved to HSE06's gap, without excitons, local fields, phonons or spin–orbit coupling", "program": "dft", "known_error": "We have no test on magnets, and in our tests on 54 other crystals with direct gaps over 1.2 eV, it missed the refractive index measured below the gap by 3% on average."}, "notes": ["In a magnet one shift for all transitions is crude, and those within an ion's own shell, which colour many such crystals, are missing. r²SCAN misplaces the f levels of Gd, so the transitions from or to them are unreliable.", "The onsets share the error of HSE06's gap. In our one test on a magnet of a 4d or 5d metal HSE06's gap was about 2 eV wider than the measured one, and in 44 magnetic insulators of 3d metals it missed by 0.7 eV on average.", "The remaining notes are on the crystal's structure and ground state.", "r²SCAN can choose the wrong magnetic order, or give one to a crystal that really has none."], "caution": "The crystal's structure or ground state is in some doubt; see the notes after the results.", "structure": {"cell": {"a": 5.414, "b": 5.839, "c": 9.432, "beta": 123.83}, "sites": [["Na", "2a", 0, 0, 0], ["Gd", "4e", 0.2213, 0.0742, 0.745], ["Ru", "2d", 0.5, 0, 0.5], ["O", "4e", 0.1501, 0.1717, 0.4459], ["O", "4e", 0.2624, 0.7171, 0.4235], ["O", "4e", 0.402, 0.0588, 0.2703]], "relaxed_in": "r²SCAN", "starting_structure": "a guess, made by putting other elements into another crystal's structure, and relaxing or resizing it with learned potentials"}, "values": {"refractive_index_at_long_wavelengths": 2.24, "electronic_permittivity": 5.0, "refractive_index_at_589_nm": 2.35, "refractive_index_at_589_nm_by_polarisation": {"at 9° from c": 2.31, "nearly perpendicular to the bc plane": 2.36, "along b": 2.38}, "birefringence_at_long_wavelengths": 0.068, "birefringence_at_589_nm": 0.076, "abbe_number": 12, "onset_of_direct_absorption_at_1_per_μm_eV": 2.86, "onset_above_band_gap_eV": 0.11, "onset_of_direct_absorption_at_10_per_μm_eV": 3.21, "direct_absorption_at_589_nm_per_μm": 0, "efficiency_of_an_ideal_solar_cell_0.5_μm_thick_by_direct_absorption_percent": 6.0}, "ground_state": {"method": "r²SCAN", "program": "dft", "energy_above_hull_meV_per_atom": 0, "magnetic_order": "antiferromagnetic"}, "notes_on_the_results": {"notes": ["Every transition is moved up by 1.32 eV, which makes the least direct gap 2.81 eV, as in HSE06. The band gap in HSE06 is 2.75 eV, and without phonons nothing is absorbed between the two.", "The transition across r²SCAN's least direct gap is weak: its Kane energy 2|p|²/m is 0.02 eV, as a mean over polarisations. Several states lie at each end, and the Kane energy is summed over those at one end. The first transition at that point whose mean Kane energy is 1 eV or more lies 1.21 eV higher.", "The polarisations' onsets lie close together: their spread, from where one reaches 1 per μm to where all do, is 0.07 eV.", "Up to 10 eV, the mean ε₂, smoothed by 0.1 eV, has peaks of 1.5 at 3.2 eV, 5.9 at 4.2 eV, 5.6 at 7.4 eV and 5.6 at 8.9 eV.", "Sunlight (AM1.5G) offers 3.5 mA/cm² above the band gap of 2.75 eV, of which a film 500 nm thick on a mirror, with no reflection at its front, absorbs 2.7 by direct transitions. With only the radiative loss of a perfect absorber with that gap, a film's efficiency would be 6.0%.", "The remaining notes are on the crystal's structure and ground state.", "Without a U, the gap in r²SCAN of a compound with moments on an open d shell can be several times too narrow.", "The ground state leaves out spin–orbit coupling, which is strong on Ru, and can change or remove the moments, and with them the order and any gap."]}, "run_times": {"this_property": ["HSE06 single point with band energies (40 atoms, 18 k-points, bands at 7 k-points, spin-polarised): 85 s on 32 vCPUs (Intel Xeon).", "r²SCAN single point with independent-particle optics (40 atoms, 80 k-points, 421 bands, k·p interpolation between the k-points, spin-polarised): 7.4 min on 16 vCPUs (Intel Xeon).", "r²SCAN single point with independent-particle optics (40 atoms, 80 k-points, 1 k-point for the optics, 166 empty bands, spin-polarised): 2.6 min on 16 vCPUs (Intel Xeon).", "Together these used 3.4 vCPU-hours."]}}